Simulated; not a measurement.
{"material": "amorphous SiO₂/largely crystalline HfO₂ with an oxide layer of 50% Hg and 50% Sn", "family": "dipole layers between amorphous silica and largely crystalline hafnia", "design": {"dopant": "Hg", "codopant": "Sn", "share": 50}, "added_cations_1e14_per_cm2": {"Hg": 3.63, "Sn": 3.63}, "method": "Learned potentials made this structure. NEP89 quenched the two films, and PET-MAD relaxed them, and then, with every mass set to 25 u, melted the middle of the stack at 5000 K, held it at 3200 K for 4.5 ps, cooled it to 1400 K in 9 ps and then to 100 K, and relaxed it. r²SCAN at 500 eV (PAW, Γ point, dipole correction) then relaxed it for up to 12 steps, towards 0.12 eV/Å. Atoms tagged 0 stayed where the potentials put them, and those tagged 2 moved as one body. The undoped stacks' and crystalline oxides' values were calculated beforehand in the DFT code, with the same PAW files. A threshold shift is the vacuum step of a blank, which is the same stack with a layer of HfO₂, less this stack's.", "check_against_measurements": "This method missed its check: for six elements, differences between mean shifts were 0.32 V off, where 0.25 was allowed and predicting no change gives 0.44. That supports a large change's direction, and not its size. The other quantities are unchecked. No measured shift was compared for Hg. No measured shift was compared for Sn.", "limits": "There is no silicon channel, gate metal or fixed charge, and the layer was put at the interface by hand. The potentials have no explicit long-range electrostatics. PET-MAD's energies favour large dipoles more than r²SCAN's do, so it probably exaggerates differences between layers. The slab's free faces can set its gap. The melt's height is fixed by an assumed volume for each oxide, which the added thickness mostly repeats.", "note": "This is one small glass. Its step scatters from glass to glass by 0.6 to 1.2 V, depending on the layer, so only the mean of many is a prediction. A state's shares are as the DFT code divides it among the atoms, and another division would give other shares.", "zero_of_the_shifts": "The blank only adds HfO₂ to HfO₂, which should shift nothing, yet its vacuum step lies 0.26 ± 0.05 V from that of the stack with no layer, for an unknown cause. So the zero of these shifts is unsure by about that much, and those from the blank were mostly more negative than the measured ones.", "threshold_shift_of_all_cells_V": {"mean": -0.387, "standard_error": 0.074, "cells": 104, "mean_from_the_stack_with_no_layer": -0.126}, "r2SCAN": {"vacuum_step_hafnia_less_silica_eV": -0.172, "slab_gap_eV": 1.043, "highest_filled_state_shares": {"Si": 0.0, "O": 0.95, "Hf": 0.04, "Hg": 0.0, "Sn": 0.01}, "lowest_empty_state_shares": {"Si": 0.02, "O": 0.47, "Hf": 0.01, "Hg": 0.49, "Sn": 0.01}, "threshold_shift_V": -1.368, "largest_force_left_eV_per_angstrom": 0.462, "dopants": {"Hg": {"effective_coordination_number": 2.37, "oxygen_bond_angstrom": 2.084, "share_of_its_oxygens_on_Si": 0.33, "share_of_its_oxygens_on_Hf": 0.78}, "Sn": {"effective_coordination_number": 5.5, "oxygen_bond_angstrom": 2.071, "share_of_its_oxygens_on_Si": 0.11, "share_of_its_oxygens_on_Hf": 0.89}}, "Si_O_Si_bridges": 45, "oxygens_on_one_Si": 6, "O_O_bonds": 0}, "structure_from_the_learned_potentials": {"cell_angstrom": [10.5, 10.5, 30.0], "elements": "Si O Si O O O O Si Si Si O Si Si O O O O O Si O O O Si Si O O Si O O Si Si O Si O O O O O Si O O Si O O O O O Si Si O O O O Si Si O O O O O O Si Si O O O O Si O Si O O O Hf Hf O Hf Hf O Hf Hf O O O O O O O O O Hf Hf Hf O O O O O O O Hf Hf Hf Hf O O O O Hf O O O Hf O O Hf O O O O O Hf O O O O O Hf O O O O Hf O Hf Hf Hf Hf O O O O O Hf O O O Hg O O O O Hg O O Hg O O Hg Sn Sn Sn O Sn", "tags": "11111001000011011001110101010110000100111000010100101100000111001011101122211121121121111122211112121112121211111212221211212212111211111211122111111111111111111111", "positions_angstrom": [[6.442, 7.079, 10.036], [8.434, 8.44, 12.975], [2.227, 4.87, 12.037], [3.774, 1.645, 13.234], [7.072, 0.594, 9.905], [4.228, 0.771, 6.431], [3.615, 0.023, 8.785], [10.355, 6.098, 10.52], [8.544, 1.323, 6.547], [1.654, 8.799, 7.051], [7.317, 7.693, 6.528], [6.32, 3.353, 6.583], [8.794, 3.417, 11.104], [7.506, 3.237, 10.186], [10.498, 6.438, 8.972], [7.03, 6.455, 11.415], [9.448, 4.801, 10.67], [3.289, 8.769, 6.882], [4.272, 9.977, 7.4], [6.591, 8.664, 10.398], [9.952, 2.308, 10.746], [8.608, 9.839, 18.716], [1.027, 1.058, 6.262], [6.003, 3.092, 9.648], [3.034, 5.487, 8.448], [5.079, 2.412, 10.811], [7.544, 6.204, 7.171], [9.521, 7.274, 11.228], [8.376, 9.32, 8.411], [5.047, 1.62, 12.279], [7.661, 2.702, 13.894], [3.107, 3.1, 7.557], [0.102, 6.146, 7.392], [7.594, 2.522, 5.998], [7.888, 10.376, 6.131], [7.556, 10.438, 12.319], [9.104, 5.886, 6.864], [1.35, 9.315, 8.593], [1.056, 2.554, 10.614], [9.408, 10.117, 10.599], [1.221, 5.943, 11.324], [2.081, 4.222, 8.092], [1.308, 1.248, 7.868], [0.946, 4.78, 7.085], [2.177, 1.953, 5.484], [1.608, 3.352, 11.912], [8.712, 1.345, 8.191], [6.506, 10.122, 11.07], [7.343, 9.203, 7.131], [6.665, 4.953, 6.59], [8.728, 9.914, 15.261], [1.139, 9.95, 6.004], [5.112, 0.044, 11.706], [4.114, 5.501, 9.685], [8.544, 0.18, 9.315], [5.803, 9.532, 7.523], [6.145, 2.661, 8.061], [0.892, 7.412, 6.743], [7.179, 6.339, 8.749], [8.449, 3.406, 12.646], [1.358, 3.591, 9.392], [9.104, 9.858, 12.215], [2.012, 0.276, 8.979], [4.918, 3.121, 5.746], [3.546, 5.014, 11.102], [10.025, 1.533, 5.902], [1.732, 1.072, 10.364], [8.326, 6.934, 12.297], [5.34, 4.532, 9.386], [3.613, 2.255, 6.257], [4.832, 6.95, 9.822], [6.378, 2.023, 13.113], [1.946, 9.632, 22.667], [8.952, 7.961, 23.797], [0.213, 5.524, 22.189], [7.321, 6.174, 20.202], [9.012, 2.572, 21.546], [10.48, 0.711, 15.041], [8.962, 4.535, 22.695], [2.23, 8.912, 16.785], [5.472, 8.115, 20.12], [7.203, 6.716, 23.925], [3.473, 0.132, 17.187], [7.17, 1.115, 21.362], [5.451, 1.569, 23.372], [5.659, 9.929, 18.98], [5.264, 4.302, 18.777], [9.368, 4.47, 18.803], [4.487, 5.267, 16.451], [5.255, 1.773, 19.638], [3.694, 0.234, 23.204], [7.195, 0.233, 23.216], [5.45, 7.97, 23.791], [7.144, 2.593, 17.903], [1.842, 9.618, 18.741], [9.011, 1.691, 19.646], [1.993, 4.449, 18.427], [3.705, 9.156, 24.508], [10.468, 0.341, 17.108], [8.953, 1.565, 23.388], [0.181, 0.433, 19.273], [3.744, 5.491, 18.464], [3.672, 0.922, 15.197], [3.713, 5.528, 22.188], [3.654, 1.075, 21.394], [1.952, 1.569, 23.37], [4.366, 2.476, 16.177], [1.942, 7.062, 21.991], [5.646, 6.965, 16.447], [3.672, 3.623, 21.145], [2.056, 7.086, 18.278], [3.672, 9.047, 20.336], [1.957, 2.567, 21.51], [5.463, 4.542, 22.684], [0.222, 3.601, 21.178], [0.192, 0.231, 23.215], [5.444, 7.061, 21.985], [3.703, 6.714, 23.928], [5.382, 10.394, 14.845], [0.198, 9.151, 24.516], [9.27, 7.267, 18.252], [3.723, 0.362, 19.232], [7.192, 9.154, 24.516], [3.81, 7.881, 16.152], [1.962, 4.539, 22.686], [0.203, 6.71, 23.934], [7.224, 3.624, 20.939], [7.218, 5.526, 22.187], [0.2, 1.07, 21.394], [2.018, 10.035, 15.028], [3.617, 6.324, 20.309], [5.452, 9.634, 22.656], [7.424, 4.548, 18.921], [1.586, 1.97, 15.231], [0.246, 5.732, 18.235], [8.891, 7.951, 20.134], [5.385, 2.587, 21.515], [1.949, 7.964, 23.796], [5.17, 7.155, 18.392], [0.294, 6.394, 20.278], [7.008, 5.382, 17.103], [8.956, 7.058, 21.99], [8.946, 9.628, 22.67], [1.889, 7.964, 20.088], [2.545, 5.296, 13.539], [5.922, 7.491, 14.348], [7.228, 8.782, 20.682], [3.934, 6.842, 13.798], [0.087, 9.076, 20.331], [0.388, 8.209, 16.316], [0.412, 5.15, 16.347], [8.449, 5.874, 13.445], [2.515, 9.062, 12.883], [8.902, 1.898, 14.591], [7.249, 8.273, 16.448], [1.808, 3.188, 16.814], [6.988, 3.686, 14.968], [1.899, 1.603, 19.532], [9.697, 5.524, 14.899], [5.856, 3.648, 16.624], [6.936, 9.247, 14.631], [9.163, 8.916, 16.987], [10.32, 10.376, 13.087], [7.12, 0.878, 19.195]]}, "structure_after_r2SCAN": {"cell_angstrom": [10.5, 10.5, 30.0], "elements": "Si O Si O O O O Si Si Si O Si Si O O O O O Si O O O Si Si O O Si O O Si Si O Si O O O O O Si O O Si O O O O O Si Si O O O O Si Si O O O O O O Si Si O O O O Si O Si O O O Hf Hf O Hf Hf O Hf Hf O O O O O O O O O Hf Hf Hf O O O O O O O Hf Hf Hf Hf O O O O Hf O O O Hf O O Hf O O O O O Hf O O O O O Hf O O O O Hf O Hf Hf Hf Hf O O O O O Hf O O O Hg O O O O Hg O O Hg O O Hg Sn Sn Sn O Sn", "tags": "11111001000011011001110101010110000100111000010100101100000111001011101122211121121121111122211112121112121211111212221211212212111211111211122111111111111111111111", "positions_angstrom": [[6.387, 7.046, 10.003], [8.211, 8.294, 12.943], [2.083, 4.965, 11.989], [3.703, 1.556, 13.132], [7.06, 0.564, 9.877], [4.228, 0.771, 6.431], [3.615, 0.023, 8.785], [10.214, 6.103, 10.485], [8.544, 1.323, 6.547], [1.654, 8.799, 7.051], [7.317, 7.693, 6.528], [6.32, 3.353, 6.583], [8.755, 3.361, 11.068], [7.437, 3.193, 10.203], [10.498, 6.438, 8.972], [6.857, 6.323, 11.386], [9.371, 4.774, 10.64], [3.289, 8.769, 6.882], [4.272, 9.977, 7.4], [6.626, 8.605, 10.386], [9.937, 2.29, 10.676], [8.564, 9.509, 18.588], [1.027, 1.058, 6.262], [5.945, 3.07, 9.637], [3.034, 5.487, 8.448], [4.963, 2.346, 10.716], [7.544, 6.204, 7.171], [9.314, 7.253, 11.173], [8.376, 9.32, 8.411], [4.959, 1.523, 12.164], [7.608, 2.51, 13.776], [3.107, 3.1, 7.557], [0.102, 6.146, 7.392], [7.594, 2.522, 5.998], [7.888, 10.376, 6.131], [7.544, 10.37, 12.262], [9.104, 5.886, 6.864], [1.35, 9.315, 8.593], [1.041, 2.569, 10.603], [9.41, 10.078, 10.58], [1.056, 6.052, 11.355], [2.081, 4.222, 8.092], [1.308, 1.248, 7.868], [0.946, 4.78, 7.085], [2.177, 1.953, 5.484], [1.506, 3.436, 11.922], [8.712, 1.345, 8.191], [6.487, 10.078, 11.019], [7.343, 9.203, 7.131], [6.665, 4.953, 6.59], [8.652, 9.67, 15.172], [1.139, 9.95, 6.004], [5.064, -0.041, 11.596], [4.079, 5.52, 9.692], [8.544, 0.18, 9.315], [5.803, 9.532, 7.523], [6.145, 2.661, 8.061], [0.892, 7.412, 6.743], [7.179, 6.339, 8.749], [8.461, 3.291, 12.62], [1.367, 3.622, 9.408], [9.008, 9.662, 12.133], [2.012, 0.276, 8.979], [4.918, 3.121, 5.746], [3.429, 5.108, 11.112], [10.025, 1.533, 5.902], [1.739, 1.106, 10.355], [8.14, 6.797, 12.257], [5.301, 4.535, 9.45], [3.613, 2.255, 6.257], [4.781, 6.974, 9.776], [6.325, 1.926, 12.935], [1.875, 9.277, 22.488], [8.881, 7.606, 23.619], [0.142, 5.169, 22.01], [7.352, 5.806, 20.002], [8.942, 2.235, 21.403], [10.371, 0.462, 14.933], [8.89, 4.18, 22.516], [2.296, 8.589, 16.7], [5.386, 7.848, 20.014], [7.132, 6.361, 23.747], [3.39, -0.176, 17.008], [7.086, 0.777, 21.186], [5.379, 1.214, 23.193], [5.584, 9.622, 18.832], [5.193, 3.978, 18.544], [9.322, 4.11, 18.547], [4.467, 4.996, 16.246], [5.172, 1.476, 19.459], [3.622, -0.122, 23.026], [7.123, -0.122, 23.037], [5.378, 7.614, 23.612], [7.076, 2.237, 17.71], [1.734, 9.285, 18.59], [8.935, 1.37, 19.477], [1.962, 4.139, 18.276], [3.634, 8.8, 24.329], [10.416, -0.075, 16.929], [8.882, 1.21, 23.209], [0.107, 0.076, 19.206], [3.681, 5.205, 18.291], [3.586, 0.626, 14.996], [3.642, 5.172, 22.009], [3.581, 0.752, 21.221], [1.881, 1.214, 23.191], [4.283, 2.172, 15.978], [1.87, 6.707, 21.812], [5.73, 6.639, 16.43], [3.603, 3.296, 20.956], [2.018, 6.804, 18.055], [3.571, 8.748, 20.174], [1.887, 2.25, 21.369], [5.392, 4.186, 22.506], [0.145, 3.267, 20.99], [0.121, -0.124, 23.036], [5.372, 6.706, 21.806], [3.631, 6.359, 23.75], [5.314, 10.132, 14.624], [0.127, 8.796, 24.337], [9.367, 7.007, 18.021], [3.648, 0.077, 19.114], [7.121, 8.799, 24.337], [3.873, 7.605, 16.079], [1.891, 4.184, 22.507], [0.132, 6.355, 23.756], [7.151, 3.288, 20.76], [7.147, 5.17, 22.008], [0.132, 0.745, 21.218], [2.032, 9.576, 14.82], [3.513, 6.004, 20.124], [5.38, 9.279, 22.477], [7.394, 4.161, 18.771], [1.518, 1.599, 15.165], [0.214, 5.363, 18.077], [8.818, 7.586, 19.965], [5.307, 2.25, 21.363], [1.878, 7.609, 23.617], [5.158, 6.835, 18.31], [0.244, 6.036, 20.071], [6.992, 5.088, 16.993], [8.884, 6.703, 21.811], [8.875, 9.273, 22.491], [1.812, 7.622, 19.932], [2.305, 5.572, 13.483], [5.986, 7.147, 14.274], [7.174, 8.439, 20.515], [4.14, 6.411, 13.858], [0.014, 8.72, 20.224], [0.349, 7.843, 15.95], [0.425, 4.803, 16.157], [8.411, 5.729, 13.359], [0.99, 7.806, 13.883], [8.84, 1.621, 14.405], [7.238, 8.03, 16.364], [1.774, 2.742, 16.809], [6.958, 3.441, 14.9], [1.827, 1.28, 19.357], [9.631, 5.251, 14.808], [5.757, 3.332, 16.51], [6.86, 8.993, 14.585], [9.162, 8.656, 16.847], [10.296, 9.935, 13.047], [7.044, 0.56, 19.044]]}, "run_times": ["melt and quench of 2 cells with the learned potential PET-MAD, 64 runs (164 atoms): 2,399 to 5,592 s each on 4 vCPUs (AMD EPYC, Intel Xeon).", "r²SCAN relaxation, 123 runs (164 atoms): 128 to 1,615 s each on 16 vCPUs (AMD EPYC, Intel Xeon).", "HSE06 single point, 4 runs (164 atoms): 412 to 1,012 s each on 16 vCPUs (AMD EPYC, Intel Xeon)."]}